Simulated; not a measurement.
{"formula": "Zr3Ti2Au3", "space_group": "P6_3/mcm", "property": "electric field gradients and quadrupole couplings", "method": {"name": "r²SCAN", "program": "dft", "known_error": "These runs use the DFT code's usual PAW data, as the ground state did."}, "notes": ["The gradients are for atoms at rest. Vzz is the tensor's principal value of largest size. A coupling is the size of eQVzz/h, for the isotope's tabulated quadrupole moment Q (Stone, IAEA, INDC(NDS)-0833, 2021).", "Spin–orbit coupling is left out, which can move the gradients at and beside Au. In our tests it moved some heavy elements' by next to nothing, and Bi's in Bi₂Se₃ by over half.", "The gradients are those of the magnetic state, whose order, uneven filling of the orbitals or slight distortion can give a site a gradient or an asymmetry that the structure's symmetry forbids. Where it makes a site's atoms differ, the largest is given. An NQR line leaves out the hyperfine field of that order, which would split it."], "caution": "Some of these results are doubtful; see the notes after them.", "values": {"sites": {"Zr": {"Vzz_1e21_V_per_m2": -5.15, "asymmetry": 0.53, "isotope": "91Zr", "quadrupole_coupling_size_MHz": 21.9, "highest_NQR_line_MHz": 6.27}, "Ti": {"Vzz_1e21_V_per_m2": 2.12, "asymmetry": 0.0, "isotope": "49Ti", "quadrupole_coupling_size_MHz": 12.7, "highest_NQR_line_MHz": 2.71}, "Au": {"Vzz_1e21_V_per_m2": 20.7, "asymmetry": 0.51, "Vzz_axis": "along c", "isotope": "197Au", "quadrupole_coupling_size_MHz": 274, "highest_NQR_line_MHz": 143}}}, "structure": {"cell": {"a": 8.332, "c": 5.126}, "sites": [["Zr", "6g", 0.2479, 0, 0.25], ["Ti", "4d", "1/3", "2/3", 0], ["Au", "6g", 0.5967, 0, 0.25]], "relaxed_in": "r²SCAN", "starting_structure": "a guess, made by putting other elements into another crystal's structure, and relaxing or resizing it with learned potentials"}, "ground_state": {"method": "r²SCAN", "program": "dft", "energy_above_hull_meV_per_atom": 12, "magnetic_order": "ferromagnetic"}, "notes_on_the_results": {"notes": ["By Löwdin's projections in the DFT code, Au's d orbitals hold 9.46 electrons, and dxy + dx²−y² − (dxz + dyz)/2 − dz² is −0.01, with z along the axis of Vzz. These counts move charge from anions to cations, so they compare only between sites with like neighbours, and to about 0.03 electron. A positive imbalance makes Vzz more positive, but uneven p orbitals, which aren't counted, often outweigh it.", "The gradient at Au is less sure than the known error says. Those of linear gold(I) were 11 to 38% too small, and those of square-planar gold(III) up to 1.9 mm/s off, most of all where the measured one is near zero.", "At Zr and Ti, a coarser mesh of k-points may change the gradient by up to a quarter, or by 0.04 × 10²¹ V/m² where it is small.", "The remaining notes are on the crystal's structure and ground state.", "DFT often gives a metal weak moments that the real one lacks, so this one's may not be real."]}, "run_times": {"this_property": ["r²SCAN single point with electric field gradients (16 atoms, 832 k-points, spin-polarised): 56 s on 16 vCPUs (Intel Xeon).", "r²SCAN single point with electric field gradients on a coarser k-mesh as a check (16 atoms, 360 k-points, spin-polarised): 5.4 min on 4 vCPUs (Intel Xeon).", "r²SCAN single point (16 atoms, 360 k-points, spin-polarised): 74 s on 16 vCPUs (Intel Xeon).", "Together these used 56 vCPU-minutes."]}}